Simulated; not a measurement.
{"formula": "GaAl3N4", "space_group": "Pmn2_1", "property": "point defect", "of": {"defect": "Si on Al's site", "site": ["Al", "2a", 0, 0.8314, 0.4996]}, "method": {"name": "DD-RSH-CAM supercell at one k-point, with the atoms held where r²SCAN left them after a search in PBEsol, and corrected for its size", "program": "VASP 6.6.1, with our DFT code for the band gap and the permittivities, and pydefect 0.10.1 for the correction", "known_error": "Seventeen donors' levels were 0.19 eV from measured ones on average, but the six deeper than 0.1 eV were 0.4 off and the worst 1.7."}, "notes": ["Only the nearest neighbours are listed, so longer bonds may be left out.", "A shallow level's depth isn't the hybrid's own, since the model takes its mass and permittivity from the study in r²SCAN.", "The remaining notes are on the crystal's structure and ground state.", "The gap in r²SCAN is typically 20 to 30% too narrow, by our tests."], "values": {"host_band_gap_eV": 5.74, "stable_charges": [1, 0], "transition_levels": [{"charges": "+1/0", "above_valence_band_eV": 5.68, "below_conduction_band_eV": 0.06, "kind": "shallow donor"}]}, "structure": {"cell": {"a": 6.248, "b": 5.41, "c": 5.039}, "sites": [["Ga", "2a", 0, 0.1661, 0], ["Al", "2a", 0, 0.8314, 0.4996], ["Al", "4b", 0.2499, 0.3339, 0.4995], ["N", "2a", 0, 0.1651, 0.3899], ["N", "2a", 0, 0.8248, 0.876], ["N", "4b", 0.2444, 0.6631, 0.3758]], "relaxed_in": "r²SCAN", "starting_structure": "a calculated one from the Alexandria database"}, "ground_state": {"method": "r²SCAN", "program": "our DFT code", "energy_above_hull_meV_per_atom": 2, "magnetic_order": "none"}, "notes_on_the_results": {"notes": ["Charges from +1 to −1 were calculated, in a supercell of 64 atoms whose images lie 9.7 Å apart. There, at one mean-value k-point, away from Γ, VASP relaxed ten defect structures with PBEsol, and then, with r²SCAN, the best at each charge that the defect held. A relaxation stops, often at its first step in the second functional, once it is predicted to gain under 4 meV more in the first or 8 meV in the second, and that gain is counted. One that runs out of steps may have up to 50 meV left. The size correction (after Kumagai and Oba) uses a static permittivity of 8.1 to 9.4 by axis. Of two sites it is on the one that is lowest at a charge of +1, by 0.04 eV in PBEsol. Its other charges were started only there, and on another site its levels may differ.", "VASP then ran DD-RSH-CAM on three of the defect's structures and on the perfect cell, with the atoms held. Those are the states that were stable in r²SCAN or might become so, and the hybrid hasn't tested any other charge. The valence-band top is the perfect cell's highest level, moved by r²SCAN's step from its k-point to the true top, and the gap of 5.7 eV is DD-RSH-CAM's by our DFT code. DD-RSH-CAM's share of exact exchange falls from 100% at short range to 22% at long range, which is the inverse of the crystal's electronic permittivity, and is half way between at 0.3 Å.", "As the Fermi level rises through the gap, the defect's charge goes from +1 to 0. (+1/0) is shallow: no deeper state of its electron was found, and a hydrogen-like model with a calculated band mass of 0.3 free-electron masses binds it by roughly 0.056 eV. No negative state was found to be stable in the gap (though the crossing (+1/−1) lies only 0.19 eV inside the conduction band).", "Counting from the valence-band top, the study from r²SCAN's energies, in HSE06's gap of 5.0 eV, has (+1/0) shallow, about 0.056 eV from the conduction-band bottom by a hydrogen-like model.", "At a charge of +1, it has 4 N at 1.78 Å, where Al had 4 N at 1.89 Å.", "In DD-RSH-CAM some of the charge is in a band at a charge of 0, so that state is left out.", "These further numbers aren't settled. A state at a charge of 0 isn't counted, since some of the charge is in a band. If it is counted, then by DD-RSH-CAM's own states, at +1, 0 and −1, (+1/0) lies 0.32 eV inside the conduction band. The energy of so spread an electron depends on the cell. At its one k-point, the perfect crystal's lowest empty level lies 1.15 eV above the conduction-band bottom, and the electron gains up to 0.46 eV by exchange with itself."]}, "run_times": {"this_property": ["Our DFT code, r²SCAN DFPT permittivity and Born charges with their ground state (16 atoms, 54 k-points, further k-points of its own for the field's response): 11 s on 16 vCPUs (AMD EPYC).", "Our DFT code, RPA@r²SCAN dielectric matrix at one q-point with its ground state (16 atoms, 4 k-points, 711 empty bands, 150 eV screening cutoff): 18 s on 16 vCPUs (AMD EPYC).", "Our DFT code, DD-RSH-CAM single point (16 atoms, 36 k-points): 33 s on 16 vCPUs (AMD EPYC).", "Our DFT code, r²SCAN single point (16 atoms, 54 k-points): 5 s on 4 vCPUs (AMD EPYC).", "Our DFT code, HSE06 single point (16 atoms, 36 k-points): 19 s on 16 vCPUs (AMD EPYC).", "Our DFT code, r²SCAN single point with band energies (16 atoms, 108 k-points, bands at 4 k-points): 7 s on 4 vCPUs (AMD EPYC).", "Our DFT code, r²SCAN DFPT Γ-point phonons, permittivity and Born charges with their ground state (16 atoms, 54 k-points, further k-points of its own for the field's response): 25 s on 16 vCPUs (AMD EPYC).", "pydefect, finite-size charge corrections, 17 runs: 2 to 3 s each on 4 vCPUs (AMD EPYC), summing to 37 s.", "Its runs, timed or not, include those on the perfect crystal, and the semilocal search for the defect's structures."]}}